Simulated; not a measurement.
{"formula": "CsTlCeF6", "space_group": "P312", "property": "refractive index and optical absorption", "method": {"name": "r²SCAN by independent particles, moved to HSE06's gap, without excitons, local fields, phonons or spin–orbit coupling", "program": "dft", "known_error": "In our tests on 54 crystals with direct gaps over 1.2 eV, it missed the refractive index measured below the gap by 3% on average, while Abbe numbers were about a quarter too high, and absorption near the edge was often only half the measured."}, "notes": ["If p, d or f levels of Tl form a band edge, spin–orbit coupling mixes them, which can brighten a weak or forbidden transition, though not one that parity forbids, and can shrink the spread between polarisations. r²SCAN misplaces the f levels of Ce, so the transitions from or to them are unreliable.", "The onsets share the error of HSE06's gap. In our three tests on gaps that end in an empty f level, HSE06 without spin–orbit coupling lay 0 to 1.1 eV above the measured optical gap.", "In our tests on five halides of Tl or Pb, HSE06's gap with the coupling was 0.4 to 1.0 eV narrower than the measured one.", "Coordinates of k are in the reciprocal axes of the conventional cell.", "The remaining notes are on the crystal's structure and ground state.", "Without spin–orbit coupling, the gap in r²SCAN of a halide of Tl or Pb is typically about 10% too narrow."], "caution": "Some of these results are doubtful; see the notes after them.", "values": {"refractive_index_at_long_wavelengths": 1.53, "electronic_permittivity": 2.35, "refractive_index_at_589_nm": 1.56, "refractive_index_at_589_nm_by_polarisation": {"across c": 1.57, "along c": 1.52}, "birefringence_at_long_wavelengths": 0.044, "birefringence_at_589_nm": 0.051, "abbe_number": 32, "onset_of_direct_absorption_at_1_per_μm_eV": 3.95, "onset_above_band_gap_eV": 0.24, "onset_of_direct_absorption_at_10_per_μm_eV": 4.33, "direct_absorption_at_589_nm_per_μm": 0, "efficiency_of_an_ideal_solar_cell_0.5_μm_thick_by_direct_absorption_percent": 0.1}, "structure": {"cell": {"a": 6.857, "c": 5.517}, "sites": [["Cs", "1a", 0, 0, 0], ["Tl", "1d", "1/3", "2/3", 0.5], ["Ce", "1f", "2/3", "1/3", 0.5], ["F", "6l", 0.4035, 0.0626, 0.7113]], "relaxed_in": "r²SCAN", "starting_structure": "a calculated one from the Alexandria database"}, "ground_state": {"method": "r²SCAN", "program": "dft", "energy_above_hull_meV_per_atom": 64, "magnetic_order": "none"}, "notes_on_the_results": {"notes": ["Every transition is moved up by 1.34 eV, which makes the least direct gap 3.71 eV, as in HSE06. That is also its band gap.", "The transition across r²SCAN's least direct gap, at a point near k = (0.33, 0.33, 0.46), is forbidden or nearly so: its Kane energy 2|p|²/m is under 0.01 eV. No transition at that point up to 3.0 eV higher has a mean Kane energy of 1 eV.", "Some polarisation reaches 1 per μm at 3.94 eV, but from 4.53 to 5.19 eV none does, and only at 5.26 eV do they all. By axis, it is first reached at 3.94 eV across c and 5.26 eV along c. In between, the strongest absorption falls back to 0.00 per μm, at 4.75 eV.", "Up to 11 eV, the mean ε₂, smoothed by 0.1 eV, has 7 peaks, of which the lowest in energy and the most prominent are 0.61 at 4.4 eV, 1.9 at 6.6 eV, 2.7 at 7.5 eV and 2.6 at 8.7 eV.", "Spin–orbit coupling, which is left out, narrows the least direct gap by 0.09 eV, and may move the onsets by as much.", "A weaker band lies below the main absorption, and the onset at 1 per μm may be either's."]}, "run_times": {"this_property": ["HSE06 single point with band energies (9 atoms, 4×4×4 k-mesh, bands at 1 k-point): 58 s on 16 vCPUs (Intel Xeon).", "r²SCAN single point with independent-particle optics (9 atoms, 80 k-points, 92 bands, k·p interpolation between the k-points): 53 s on 4 vCPUs (Intel Xeon).", "r²SCAN single point with independent-particle optics (9 atoms, 80 k-points, 1 k-point for the optics, 29 empty bands): 40 s on 4 vCPUs (Intel Xeon).", "Together these used 22 vCPU-minutes."]}}